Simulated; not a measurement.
{"formula": "C4H12N6O4S2", "space_group": "C2/c", "property": "spin–orbit splittings at the band edges", "method": {"name": "r²SCAN with spin–orbit coupling", "program": "dft", "known_error": "In our tests on 11 semiconductors with no atom heavier than tellurium, r²SCAN's split-off energies were typically 5% under the measured ones (in Carrier and Wei, arXiv:cond-mat/0403409), while its gaps are usually too narrow, and its spin splittings have had only one test against measurement (Sakano et al., arXiv:1205.3005)."}, "notes": ["The bands, and so the gap, were made self-consistent with spin–orbit coupling, with no atom moved.", "The crystal has an inversion, which with time reversal keeps every level twofold, so no band's spins are split.", "Coordinates of k are in the reciprocal axes of the conventional cell.", "The remaining notes are on the crystal's structure and ground state.", "In a crystal of molecules, the gap in r²SCAN+rVV10 was typically 35 to 45% narrower than by G₀W₀ in our tests."], "structure": {"cell": {"a": 19.593, "b": 6.39, "c": 9.219, "beta": 113.18}, "sites": [["C", "8f", 0.0096, 0.2503, 0.1828], ["C", "8f", 0.0638, 0.2382, 0.9912], ["H", "8f", 0.0774, 0.2354, 0.7869], ["H", "8f", 0.1369, 0.3335, 0.5555], ["H", "8f", 0.1584, 0.1774, 0.9587], ["H", "8f", 0.2114, 0.2139, 0.6062], ["H", "8f", 0.2249, 0.4273, 0.81], ["H", "8f", 0.2247, 0.4913, 0.474], ["O", "8f", 0.1909, 0.3543, 0.6103], ["O", "8f", 0.2436, 0.0256, 0.0826], ["N", "8f", 0.0096, 0.2549, 0.5718], ["N", "8f", 0.0391, 0.2627, 0.4624], ["N", "8f", 0.1056, 0.2343, 0.9074], ["S", "8f", 0.1006, 0.2298, 0.1974]], "relaxed_in": "r²SCAN+rVV10", "starting_structure": "a measured one from the Crystallography Open Database"}, "values": {"r²SCAN_gap_without_the_coupling_eV": 2.31, "r²SCAN_gap_with_the_coupling_eV": 2.31, "valence_top_at": "Γ", "conduction_bottom_at": "near k = (0.1, 0.52, 0.02)", "valence_spin_splitting_meV": 0, "valence_spin_splitting_coefficient_α_eV_Å": 0, "conduction_spin_splitting_meV": 0, "conduction_spin_splitting_coefficient_α_eV_Å": 0}, "ground_state": {"method": "r²SCAN+rVV10", "program": "dft", "energy_above_hull_meV_per_atom": 149, "magnetic_order": "none"}, "notes_on_the_results": {"notes": ["Without the coupling, neither edge is a threefold level that lies clear of the other bands, so no split-off energy is given.", "The remaining notes are on the crystal's structure and ground state.", "Its volume ends 8% smaller than in the measured structure from which it began. The calculation leaves out thermal and zero-point expansion."]}, "run_times": {"this_property": ["r²SCAN single point (56 atoms, 16 k-points): 15 s on 4 vCPUs (Intel Xeon).", "r²SCAN single point (56 atoms, 80 k-points): 15 s on 16 vCPUs (Intel Xeon).", "r²SCAN single point with band energies, 3 runs (56 atoms, 16 k-points): from 6 s (bands at 19 k-points) to 14 s (bands at 63 k-points) on 16 vCPUs, summing to 31 s.", "r²SCAN+SOC single point with band energies (56 atoms, 16 k-points, with a search for the band edges over many further k-points): 29 s on 16 vCPUs (AMD EPYC).", "Together these used 21 vCPU-minutes."]}}